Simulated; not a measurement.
{"formula": "Ga3AlP4", "space_group": "I-42m", "property": "point defect", "of": {"defect": "interstitial H"}, "method": {"name": "r²SCAN supercell at one k-point, searched from several starting structures in PBEsol, corrected for its size, and set against HSE06's band edges", "program": "VASP 6.6.1, with our DFT code for the band edges and the permittivity, and pydefect 0.10.1 for the correction", "known_error": "Hydrogen's levels were 0.07 eV from measured ones on average in eight semiconductors; formation energies were 0.5 eV off for Schottky and Frenkel pairs, nearly all in halides, and a like calculation of neutral oxygen vacancies was 0.8 eV off."}, "notes": ["Charges from +1 to −1 were calculated, in a supercell of 48 atoms whose images lie 10.2 Å apart. There, at one mean-value k-point, away from Γ, VASP relaxed eleven defect structures with PBEsol, and then, with r²SCAN, the best at each charge that the defect held. A relaxation stops, often at its first step in the second functional, once it is predicted to gain under 4 meV more in the first or 8 meV in the second, and that gain is counted. One that runs out of steps may have up to 50 meV left. The size correction (after Kumagai and Oba) uses a static permittivity of 10.9.", "H₂ is taken as no richer than at 1000 K and 1 bar, and all else is at 0 K.", "Only its likeliest places were calculated, so a lower one may have been missed. Only the nearest neighbours are listed, so longer bonds may be left out.", "The remaining notes are on the crystal's structure and ground state.", "The gap in r²SCAN is typically 20 to 30% too narrow, by our tests."], "structure": {"cell": {"a": 5.459, "c": 10.918}, "sites": [["Ga", "2a", 0, 0, 0], ["Ga", "4d", 0, 0.5, 0.25], ["Al", "2b", 0, 0, 0.5], ["P", "8i", 0.2503, 0.2503, 0.375]], "relaxed_in": "r²SCAN", "starting_structure": "a calculated one from the Alexandria database"}, "values": {"host_band_gap_eV": 2.29, "stable_charges": [1, -1], "transition_levels": [{"charges": "+1/-1", "above_valence_band_eV": 1.26, "below_conduction_band_eV": 1.02}], "formation_energy_with_fermi_level_at_valence_band_top_eV": {"+1": 1.02, "-1": 3.55}, "formation_energy_with_fermi_level_in_mid_gap_eV": 2.16, "growth_for_these_energies": {"favours_the_defect": "most", "chemical_potentials_from_elements_at_0_K_eV": {"H": -0.71}, "in_equilibrium_with": ["H₂ gas at 1000 K and 1 bar"]}}, "ground_state": {"method": "r²SCAN", "program": "our DFT code", "energy_above_hull_meV_per_atom": 3, "magnetic_order": "none"}, "notes_on_the_results": {"notes": ["Aligned by the mean electrostatic potential, HSE06's valence-band top lies 0.27 eV below r²SCAN's, and its conduction-band bottom 0.12 eV above r²SCAN's, whose gap is 1.89 eV with the supercell's settings. Unless it is said below, a deep level stays put while those edges move, so its depth changes by that edge's shift.", "The level (+1/−1) takes more than one electron at once (negative U), and there the charge 0 lies 0.31 eV higher with its electron self-trapped (and its self-interaction taken out).", "At a charge of +1, it has 1 P at 1.40 Å. At a charge of −1, it has 1 Al at 1.70 Å.", "The following capture's numbers are only for information, and aren't settled, since one of its two states is never stable. At a charge of 0 the defect can capture a hole from the valence-band top, which frees 1.57 eV. The atoms then move, by 2.0 amu^½ Å in mass-weighted distance, and give 0.39 eV to phonons, so the emission peaks at 1.18 eV. Of that relaxation, 0.05 eV is the correction for the cell's size, mostly for the ions' polarisation beyond it. The motion and its forces are only those within the cell. By the forces that set off that motion, the phonons' mean energy is 167 meV, and so the Huang–Rhys factor is 2.4. That makes the band 0.60 eV wide at half its height in the cold, and 0.60 eV at 300 K. The two states' parabolas cross 0.89 eV up, which is the classical barrier to capture without light. Any error in HSE06's gap passes into these energies. This capture is at the level (+1/0), 1.57 eV above the valence-band top and 0.71 eV below the conduction-band bottom. That isn't among the levels above, since the state at a charge of 0 misses being stable by 0.31 eV where it comes nearest. In that state the electron traps itself. 30% of its orbital is on one Ga, with 29% on one P nearby. The Ga's 3 bonds to P, of 2.30 Å, lengthen by 0.02 Å. The Ga moves 0.21 Å relative to those neighbours. Another bond of 1.40 Å, between one H and one P, lengthens by 0.17 Å.", "With the Fermi level at the valence-band top, the formation energy is 2.59 eV at a charge of 0. By these runs that charge is never stable."]}, "run_times": {"this_property": ["Our DFT code, r²SCAN single point (8 atoms, 75 k-points): 3 s on 4 vCPUs (AMD EPYC 9R45).", "Our DFT code, HSE06 single point with band energies (8 atoms, 75 k-points, bands at 3 k-points): 34 s on 16 vCPUs (AMD EPYC).", "Our DFT code, r²SCAN single point with band energies (8 atoms, 147 k-points, bands at 4 k-points): 13 s on 4 vCPUs (Intel Xeon Platinum 8259CL).", "Our DFT code, r²SCAN DFPT Γ-point phonons, permittivity and Born charges with their ground state (8 atoms, 5×5×5 k-mesh, further k-points of its own for the field's response): 97 s on 4 vCPUs (Intel Xeon Platinum 8259CL).", "pydefect, finite-size charge corrections, 15 runs: 2 to 5 s each on 4 vCPUs (AMD EPYC), summing to 45 s.", "Its runs, timed or not, include those on the perfect crystal, and any on an element, but not those behind its hull of competing phases."]}}